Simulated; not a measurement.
{"formula": "Sr2VO3(PO4)", "space_group": "Cm", "property": "lattice thermal conductivity", "of": {"temperature_K": 300}, "method": {"name": "the phonons' Boltzmann equation by relaxation times, with three-phonon and isotope scattering, and wave-like tunnelling between branches, on forces from r²SCAN", "program": "The DFT code and phono3py 4.13, with our own scripts for the force constants", "known_error": "In our tests near 300 K, some in PBEsol, crystals that were too anharmonic for this method or had imaginary modes came out at 0.3 to 4 times the measured value."}, "notes": ["The crystal is taken as perfectly ordered, and any mixing of its elements on one kind of site, as in a solid solution, would usually lower the conductivity, and greatly if their masses differ widely.", "An element's sites are numbered in the order in which the structure lists them.", "Wavevectors q are in the reciprocal axes of the conventional cell.", "The remaining notes are on the crystal's structure and ground state.", "In our tests on thirteen oxides of pentavalent V, the gap in r²SCAN was from 13% narrower than the measured one to 30% wider, and more often wider."], "caution": "Some of these results are doubtful; see the notes after them.", "values": {"conductivity_W_per_m_K": null}, "structure": {"cell": {"a": 7.415, "b": 9.676, "c": 4.862, "beta": 100.67}, "sites": [["Sr", "4b", 0, 0.1964, 0], ["V", "2a", 0.2993, 0, 0.5773], ["P", "2a", 0.7253, 0, 0.412], ["O", "2a", 0.1497, 0, 0.2742], ["O", "2a", 0.5287, 0, 0.5021], ["O", "2a", 0.8671, 0, 0.6824], ["O", "4b", 0.2346, 0.3686, 0.2395], ["O", "4b", 0.267, 0.1428, 0.7602]], "relaxed_in": "r²SCAN", "starting_structure": "a calculated one from the Open Quantum Materials Database"}, "ground_state": {"method": "r²SCAN", "program": "dft", "energy_above_hull_meV_per_atom": 37, "magnetic_order": "none"}, "notes_on_the_results": {"notes": ["The conductivity isn't settled, since the fitted force constants give imaginary phonons, among them one of 16i cm⁻¹ at q = (1/6, 0, −1/6) (in the Brillouin zone of Cm), with 50% of its kinetic energy on Sr and 33% on O (12% on O2), so the crystal may be unstable at 0 K in this method, though the error from the fit or the k-points can be as large in a soft mode.", "With the imaginary modes simply left out, phono3py gives 2.5 W/(m K) at 300 K, as a mean over directions, with principal values from 1.8 to 3.5. That is by relaxation times and tunnelling, and without four-phonon scattering. It may be far off, and counts as no value. In our test in DFT, five real crystals with modes of up to 110i cm⁻¹ came out at 0.3 to 1.9 times their measured conductivities.", "In its harmonic spectrum, by frozen waves, a mode at Γ or on the zone's boundary is too soft, beside the calculation's noise, to be sure of its frequency or that it's real."]}, "run_times": {"this_property": ["Drawing of randomly displaced supercells: 2 s on 4 vCPUs (AMD EPYC).", "r²SCAN single point, 110 runs: from 8 s (33 atoms, 4 k-points) to 27 s (44 atoms, 2×2×2 k-mesh) on 4 vCPUs (AMD EPYC), summing to 28 min.", "r²SCAN single point, 36 runs: from 6 s (33 atoms, 18 k-points) to 14 s (55 atoms, 2×2×2 k-mesh) on 16 vCPUs, summing to 5.5 min.", "r²SCAN DFPT permittivity and Born charges with their ground state (11 atoms, 48 k-points, further k-points of its own for the field's response): 8 s on 16 vCPUs (AMD EPYC).", "phono3py, harmonic phonons, after a fit of force constants to given forces (11 atoms, 770 q-points): 1.7 min on 16 vCPUs (Intel Xeon).", "phono3py, phonon Boltzmann transport by relaxation times with three-phonon scattering, after a fit of force constants to given forces (11 atoms, 770 q-points): 6.1 min on 16 vCPUs (AMD EPYC).", "Together these used 5.5 vCPU-hours."]}}